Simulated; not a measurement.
{"formula": "Ti2MnCoIr2Ga2", "space_group": "P-4m2", "property": "Bader charges", "method": {"name": "r²SCAN, with Bader's analysis of the density", "program": "our DFT code", "known_error": "In our tests on over 100 crystals, our DFT code's and VASP's mean charges of an element differed by 0.01 e in the median, and by about 0.3 e at most, in perchlorates, where our DFT code's match a calculation with all the electrons."}, "notes": ["Sites are numbered by element in the order of the structure's list, and are given only where an element's atoms differ by 0.05 e or more.", "A Bader charge is not an oxidation state: in a salt it's usually smaller, and in an alloy it also counts how the atoms share the space.", "Our own script averages the atoms' charges, and gives any maximum of the density on a bond between two like atoms of a non-metal or metalloid to those atoms.", "Electrons between the atoms, as in an electride, count as an atom's unless the density has a maximum there.", "The values leave out spin–orbit coupling.", "The remaining notes are on the crystal's structure and ground state.", "r²SCAN puts the magnetic metals Cr, Fe and Co too low in energy beside many of their compounds, so one that has been made can seem unstable, most of all where that element is among its competing phases.", "r²SCAN can give a metal moments that are too large, or that the real one lacks, and can choose the wrong order."], "values": {"mean_charges_e": {"Ti": 1.43, "Mn": 0.39, "Co": -0.14, "Ir": -1.8, "Ga": 0.25}, "charges_of_unlike_sites_e": {"Ir1": -1.83, "Ir2": -1.77}, "mean_basin_volumes_Å3": {"Ti": 9.2, "Mn": 12.2, "Co": 12.5, "Ir": 21.8, "Ga": 12.5}}, "structure": {"cell": {"a": 4.247, "c": 6.192}, "sites": [["Ti", "2g", 0, 0.5, 0.2595], ["Mn", "1a", 0, 0, 0], ["Co", "1c", 0.5, 0.5, 0.5], ["Ir", "1b", 0.5, 0.5, 0], ["Ir", "1d", 0, 0, 0.5], ["Ga", "2g", 0, 0.5, 0.7428]], "relaxed_in": "r²SCAN", "starting_structure": "a calculated one from the Open Quantum Materials Database"}, "ground_state": {"method": "r²SCAN", "program": "our DFT code", "energy_above_hull_meV_per_atom": 17, "magnetic_order": "ferrimagnetic"}, "run_times": {"this_property": ["Our DFT code, r²SCAN single point with Bader charges (8 atoms, 768 k-points, spin-polarised): 2.5 min on 4 vCPUs (AMD EPYC)."]}}